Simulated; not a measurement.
{"formula": "CsAgPdF6", "space_group": "P312", "property": "orbital make-up of the electronic states", "method": {"name": "r²SCAN, with Löwdin's projections of the states", "program": "our DFT code", "known_error": "In our tests on 61 crystals, our DFT code and VASP agreed within 0.05 eV on a centre and 1 point on a share nine times in ten, but another choice of orbitals often changes a share by 10 to 60% of itself, and typically moves a centre by 0.1 eV, or by 0.3 for an early metal's d and 0.7 for a metal's p."}, "notes": ["Our DFT code projects the states on free atoms' orbitals, made orthogonal by Löwdin's method, and our own script averages over energy, so counts and shares are approximate.", "A shell's centre is the mean energy of the middle 80% of its filled states, over all its element's atoms, and its marks are the means around their 10% and 90% points. Its count includes its share of the bonds, so a formally empty shell has one too.", "What a shell has below the lowest energy that is counted, as in the 2s bands of N, O and F, is left out, so its count can be short.", "Energies are from the valence-band top, and states are counted down to −12 eV, or −17 for Cs 5p. A shell may have gaps between its marks, so its centre is a mean and needn't be a level. Weight in a distant band can pull a mark far out, and the centre too.", "The shares of the highest filled and the lowest empty state are means over any states that are degenerate with them. Those within 0.3 eV can differ, since a flatter band nearby can outweigh that state.", "The rest of the states lies in shells that aren't named, such as most elements' outer s, or in no orbital, as between the atoms. Most metals' empty p shells aren't projected on, so their neighbours' counts and shares take in part of that weight.", "The empty d shell of Cs isn't projected on, so the other atoms' shares take in part of that weight.", "These states are calculated without spin–orbit coupling, which would split Cs 5p.", "The remaining notes are on the crystal's structure and ground state.", "r²SCAN puts Cu's and Ag's filled d levels too high, so such a compound's gap is typically 1 to 2 eV too narrow, and can close."], "structure": {"cell": {"a": 5.978, "c": 6.052}, "sites": [["Cs", "1a", 0, 0, 0], ["Ag", "1d", "1/3", "2/3", 0.5], ["Pd", "1f", "2/3", "1/3", 0.5], ["F", "6l", 0.4051, 0.0618, 0.678]], "relaxed_in": "r²SCAN", "starting_structure": "a calculated one from the Alexandria database"}, "values": {"filled_shells": {"Cs 5p": {"electrons_per_atom": 6.0, "centre_eV": -6.04, "lower_mark_eV": -6.6, "upper_mark_eV": -4.8}, "Ag 4d": {"electrons_per_atom": 9.9, "centre_eV": -0.59, "lower_mark_eV": -2.3, "upper_mark_eV": 0.0}, "Pd 4d": {"electrons_per_atom": 7.6, "centre_eV": -4.19, "lower_mark_eV": -6.7, "upper_mark_eV": -1.4}, "F 2p": {"electrons_per_atom": 5.6, "centre_eV": -3.69, "lower_mark_eV": -6.0, "upper_mark_eV": -1.9}}, "shares_within_0.3_eV_of_the_valence_band_top_percent": {"Ag 4d": 77, "F 2p": 19, "Pd 4d": 3, "the rest": 1}, "shares_within_0.3_eV_of_the_conduction_band_bottom_percent": {"Pd 4d": 50, "F 2p": 44, "Ag 4d": 2, "the rest": 5}, "shares_of_the_highest_filled_state_percent": {"Ag 4d": 77, "F 2p": 20, "Pd 4d": 2, "the rest": 1}, "shares_of_the_lowest_empty_state_percent": {"Pd 4d": 52, "F 2p": 42, "the rest": 6}}, "ground_state": {"method": "r²SCAN", "program": "our DFT code", "energy_above_hull_meV_per_atom": 39, "magnetic_order": "none"}, "notes_on_the_results": {"notes": ["The highest energy at which Cs 5p holds most of the states is −5.78 eV, with no empty range between that and the next filled states."]}, "run_times": {"this_property": ["Our DFT code, r²SCAN single point with density of states (9 atoms, 100 k-points, 1,089-point k-mesh for the density of states): 16 s on 16 vCPUs (Intel Xeon)."]}}